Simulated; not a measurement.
{"series": "dissociative adsorption, as the reaction changes (crystal: In₀.₂₅Ga₀.₇₅N; face: (10-10); cover of the other sites: none; at two bonded surface atoms (bare Ga and bare N))", "what_changes": "the reaction", "about": "These values are gathered from the members' own records, and the series may have further members that aren't given here. A pair of members is compared in the methods that have both. The methods disagree on it if two put it in opposite orders, each by more than any stated margin, and it's otherwise too close to tell if one is within that margin. Signs are counted likewise. A percentage is null where the mean size is within the margin. Agreement between methods doesn't show that they're right.", "quantities": [{"quantity": "the barrier from the lowest earlier minimum on the surface to the saddle, in eV", "methods_and_checks": ["Plane-wave PAW DFT on slabs in the DFT code, with no zero-point terms. A learned potential proposed the structures, r²SCAN+rVV10 converged them, and any other method is a single point on those. This sort of step missed our check against measurements. Against 3 measured activation energies of hydrides' and HCl's sticking on Si(001) and Ge(001), with zero-point terms added and the lowest of our mechanisms for each, r²SCAN+rVV10 was off by 0.33 eV on average (98% of their mean size), and too low in each. On the same structures the error was 0.26 eV (77%) in HSE06-D3(BJ), 0.21 eV (62%) in rev-vdW-DF2, 0.19 eV (57%) in RPBE. An apparent activation energy of sticking is only a rough measure of the saddle's energy from the gas. RPBE has no dispersion term, so can put a state that dispersion binds, as it does a large adsorbed molecule, far too high. The methods' agreement is therefore also counted without it."], "members": [{"member": "Ga(CH₃)₃(g) → Ga(CH₃)₂* + CH₃*", "note": "Its own record lists a doubt. Its saddle is very loose, or another motion's.", "r²SCAN+rVV10": 0.06, "HSE06-D3(BJ)": 0.03, "rev-vdW-DF2": 0.07, "RPBE": 0.04, "ωB97M-V": 0.06}, {"member": "NH₃(g) → NH₂* + H*", "r²SCAN+rVV10": 0.86, "HSE06-D3(BJ)": 0.84, "rev-vdW-DF2": 0.84, "RPBE": 0.79, "ωB97M-V": 0.93}], "agreement": {"margin": 0.03, "all methods but RPBE": {"on_each_member's_sign": {"agree": 1, "disagree": 0, "too_close_to_tell": 1}, "on_each_pair's_order": {"agree": 1, "disagree": 0}}, "all methods": {"on_each_member's_sign": {"agree": 1, "disagree": 0, "too_close_to_tell": 1}, "on_each_pair's_order": {"agree": 1, "disagree": 0}}, "HSE06-D3(BJ) against r²SCAN+rVV10": {"on_each_member's_sign": {"agree": 1, "disagree": 0, "too_close_to_tell": 1}, "on_each_pair's_order": {"agree": 1, "disagree": 0}, "mean_difference": -0.025, "mean_absolute_difference_as_percent_of_the_mean_size": 5.4, "mean_absolute_difference_in_changes_between_members_as_percent_of_their_mean_size": 1.2}, "rev-vdW-DF2 against r²SCAN+rVV10": {"on_each_member's_sign": {"agree": 2, "disagree": 0}, "on_each_pair's_order": {"agree": 1, "disagree": 0}, "mean_difference": -0.005, "mean_absolute_difference_as_percent_of_the_mean_size": 3.3, "mean_absolute_difference_in_changes_between_members_as_percent_of_their_mean_size": 3.8}, "ωB97M-V against r²SCAN+rVV10": {"on_each_member's_sign": {"agree": 2, "disagree": 0}, "on_each_pair's_order": {"agree": 1, "disagree": 0}, "mean_difference": 0.035, "mean_absolute_difference_as_percent_of_the_mean_size": 7.6, "mean_absolute_difference_in_changes_between_members_as_percent_of_their_mean_size": 8.8}, "RPBE against r²SCAN+rVV10": {"on_each_member's_sign": {"agree": 2, "disagree": 0}, "on_each_pair's_order": {"agree": 1, "disagree": 0}, "mean_difference": -0.045, "mean_absolute_difference_as_percent_of_the_mean_size": 9.8, "mean_absolute_difference_in_changes_between_members_as_percent_of_their_mean_size": 6.2}}}, {"quantity": "the largest rise on the whole way from the reactants to the products, any desorption included, in eV", "methods_and_checks": ["Plane-wave PAW DFT on slabs in the DFT code, with no zero-point terms. A learned potential proposed the structures, r²SCAN+rVV10 converged them, and any other method is a single point on those. This sort of step missed our check against measurements. Against 3 measured activation energies of hydrides' and HCl's sticking on Si(001) and Ge(001), with zero-point terms added and the lowest of our mechanisms for each, r²SCAN+rVV10 was off by 0.33 eV on average (98% of their mean size), and too low in each. On the same structures the error was 0.26 eV (77%) in HSE06-D3(BJ), 0.21 eV (62%) in rev-vdW-DF2, 0.19 eV (57%) in RPBE. An apparent activation energy of sticking is only a rough measure of the saddle's energy from the gas. RPBE has no dispersion term, so can put a state that dispersion binds, as it does a large adsorbed molecule, far too high. The methods' agreement is therefore also counted without it."], "members": [{"member": "Ga(CH₃)₃(g) → Ga(CH₃)₂* + CH₃*", "note": "Its own record lists a doubt. Its saddle is very loose, or another motion's.", "r²SCAN+rVV10": 0.06, "HSE06-D3(BJ)": 0.03, "rev-vdW-DF2": 0.07, "RPBE": 0.04, "ωB97M-V": 0.06}, {"member": "NH₃(g) → NH₂* + H*", "r²SCAN+rVV10": 0.86, "HSE06-D3(BJ)": 0.84, "rev-vdW-DF2": 0.84, "RPBE": 0.79, "ωB97M-V": 0.93}], "agreement": {"margin": 0.03, "all methods but RPBE": {"on_each_member's_sign": {"agree": 1, "disagree": 0, "too_close_to_tell": 1}, "on_each_pair's_order": {"agree": 1, "disagree": 0}}, "all methods": {"on_each_member's_sign": {"agree": 1, "disagree": 0, "too_close_to_tell": 1}, "on_each_pair's_order": {"agree": 1, "disagree": 0}}, "HSE06-D3(BJ) against r²SCAN+rVV10": {"on_each_member's_sign": {"agree": 1, "disagree": 0, "too_close_to_tell": 1}, "on_each_pair's_order": {"agree": 1, "disagree": 0}, "mean_difference": -0.025, "mean_absolute_difference_as_percent_of_the_mean_size": 5.4, "mean_absolute_difference_in_changes_between_members_as_percent_of_their_mean_size": 1.2}, "rev-vdW-DF2 against r²SCAN+rVV10": {"on_each_member's_sign": {"agree": 2, "disagree": 0}, "on_each_pair's_order": {"agree": 1, "disagree": 0}, "mean_difference": -0.005, "mean_absolute_difference_as_percent_of_the_mean_size": 3.3, "mean_absolute_difference_in_changes_between_members_as_percent_of_their_mean_size": 3.8}, "ωB97M-V against r²SCAN+rVV10": {"on_each_member's_sign": {"agree": 2, "disagree": 0}, "on_each_pair's_order": {"agree": 1, "disagree": 0}, "mean_difference": 0.035, "mean_absolute_difference_as_percent_of_the_mean_size": 7.6, "mean_absolute_difference_in_changes_between_members_as_percent_of_their_mean_size": 8.8}, "RPBE against r²SCAN+rVV10": {"on_each_member's_sign": {"agree": 2, "disagree": 0}, "on_each_pair's_order": {"agree": 1, "disagree": 0}, "mean_difference": -0.045, "mean_absolute_difference_as_percent_of_the_mean_size": 9.8, "mean_absolute_difference_in_changes_between_members_as_percent_of_their_mean_size": 6.2}}}, {"quantity": "the saddle's energy from the gas, in eV", "methods_and_checks": ["Plane-wave PAW DFT on slabs in the DFT code, with no zero-point terms. A learned potential proposed the structures, r²SCAN+rVV10 converged them, and any other method is a single point on those. This sort of step missed our check against measurements. Against 3 measured activation energies of hydrides' and HCl's sticking on Si(001) and Ge(001), with zero-point terms added and the lowest of our mechanisms for each, r²SCAN+rVV10 was off by 0.33 eV on average (98% of their mean size), and too low in each. On the same structures the error was 0.26 eV (77%) in HSE06-D3(BJ), 0.21 eV (62%) in rev-vdW-DF2, 0.19 eV (57%) in RPBE. An apparent activation energy of sticking is only a rough measure of the saddle's energy from the gas. RPBE has no dispersion term, so can put a state that dispersion binds, as it does a large adsorbed molecule, far too high. The methods' agreement is therefore also counted without it."], "members": [{"member": "Ga(CH₃)₃(g) → Ga(CH₃)₂* + CH₃*", "note": "Its own record lists a doubt. Its saddle is very loose, or another motion's.", "r²SCAN+rVV10": -1.78, "HSE06-D3(BJ)": -1.9, "rev-vdW-DF2": -1.44, "RPBE": -0.36, "ωB97M-V": -1.82}, {"member": "NH₃(g) → NH₂* + H*", "r²SCAN+rVV10": -0.77, "HSE06-D3(BJ)": -0.76, "rev-vdW-DF2": -0.64, "RPBE": -0.21, "ωB97M-V": -0.64}], "agreement": {"margin": 0.03, "all methods but RPBE": {"on_each_member's_sign": {"agree": 2, "disagree": 0}, "on_each_pair's_order": {"agree": 1, "disagree": 0}}, "all methods": {"on_each_member's_sign": {"agree": 2, "disagree": 0}, "on_each_pair's_order": {"agree": 1, "disagree": 0}}, "HSE06-D3(BJ) against r²SCAN+rVV10": {"on_each_member's_sign": {"agree": 2, "disagree": 0}, "on_each_pair's_order": {"agree": 1, "disagree": 0}, "mean_difference": -0.055, "mean_absolute_difference_as_percent_of_the_mean_size": 5.1, "mean_absolute_difference_in_changes_between_members_as_percent_of_their_mean_size": 12.9}, "rev-vdW-DF2 against r²SCAN+rVV10": {"on_each_member's_sign": {"agree": 2, "disagree": 0}, "on_each_pair's_order": {"agree": 1, "disagree": 0}, "mean_difference": 0.235, "mean_absolute_difference_as_percent_of_the_mean_size": 18.4, "mean_absolute_difference_in_changes_between_members_as_percent_of_their_mean_size": 20.8}, "ωB97M-V against r²SCAN+rVV10": {"on_each_member's_sign": {"agree": 2, "disagree": 0}, "on_each_pair's_order": {"agree": 1, "disagree": 0}, "mean_difference": 0.045, "mean_absolute_difference_as_percent_of_the_mean_size": 6.7, "mean_absolute_difference_in_changes_between_members_as_percent_of_their_mean_size": 16.8}, "RPBE against r²SCAN+rVV10": {"on_each_member's_sign": {"agree": 2, "disagree": 0}, "on_each_pair's_order": {"agree": 1, "disagree": 0}, "mean_difference": 0.99, "mean_absolute_difference_as_percent_of_the_mean_size": 77.6, "mean_absolute_difference_in_changes_between_members_as_percent_of_their_mean_size": 85.1}}}, {"quantity": "the adsorption energy, in eV", "methods_and_checks": ["Plane-wave PAW DFT on slabs in the DFT code, with no zero-point terms. A learned potential proposed the structures, r²SCAN+rVV10 converged them, and any other method is a single point on those. This sort of step missed our check against measurements. Against 3 measured activation energies of hydrides' and HCl's sticking on Si(001) and Ge(001), with zero-point terms added and the lowest of our mechanisms for each, r²SCAN+rVV10 was off by 0.33 eV on average (98% of their mean size), and too low in each. On the same structures the error was 0.26 eV (77%) in HSE06-D3(BJ), 0.21 eV (62%) in rev-vdW-DF2, 0.19 eV (57%) in RPBE. An apparent activation energy of sticking is only a rough measure of the saddle's energy from the gas. RPBE has no dispersion term, so can put a state that dispersion binds, as it does a large adsorbed molecule, far too high. The methods' agreement is therefore also counted without it."], "members": [{"member": "Ga(CH₃)₃(g) → Ga(CH₃)₂* + CH₃*", "note": "Its own record lists a doubt.", "r²SCAN+rVV10": -1.84, "HSE06-D3(BJ)": -1.93, "rev-vdW-DF2": -1.51, "RPBE": -0.4, "ωB97M-V": -1.88}, {"member": "NH₃(g) → NH₂* + H*", "r²SCAN+rVV10": -1.62, "HSE06-D3(BJ)": -1.59, "rev-vdW-DF2": -1.47, "RPBE": -1.0, "ωB97M-V": -1.58}], "agreement": {"margin": 0.03, "all methods but RPBE": {"on_each_member's_sign": {"agree": 2, "disagree": 0}, "on_each_pair's_order": {"agree": 1, "disagree": 0}}, "all methods": {"on_each_member's_sign": {"agree": 2, "disagree": 0}, "on_each_pair's_order": {"agree": 0, "disagree": 1}}, "HSE06-D3(BJ) against r²SCAN+rVV10": {"on_each_member's_sign": {"agree": 2, "disagree": 0}, "on_each_pair's_order": {"agree": 1, "disagree": 0}, "mean_difference": -0.03, "mean_absolute_difference_as_percent_of_the_mean_size": 3.5, "mean_absolute_difference_in_changes_between_members_as_percent_of_their_mean_size": 54.5}, "rev-vdW-DF2 against r²SCAN+rVV10": {"on_each_member's_sign": {"agree": 2, "disagree": 0}, "on_each_pair's_order": {"agree": 1, "disagree": 0}, "mean_difference": 0.24, "mean_absolute_difference_as_percent_of_the_mean_size": 13.9, "mean_absolute_difference_in_changes_between_members_as_percent_of_their_mean_size": 81.8}, "ωB97M-V against r²SCAN+rVV10": {"on_each_member's_sign": {"agree": 2, "disagree": 0}, "on_each_pair's_order": {"agree": 1, "disagree": 0}, "mean_difference": 0.0, "mean_absolute_difference_as_percent_of_the_mean_size": 2.3, "mean_absolute_difference_in_changes_between_members_as_percent_of_their_mean_size": 36.4}, "RPBE against r²SCAN+rVV10": {"on_each_member's_sign": {"agree": 2, "disagree": 0}, "on_each_pair's_order": {"agree": 0, "disagree": 1}, "mean_difference": 1.03, "mean_absolute_difference_as_percent_of_the_mean_size": 59.5, "mean_absolute_difference_in_changes_between_members_as_percent_of_their_mean_size": 372.7}}}, {"quantity": "the reaction energy, in eV", "methods_and_checks": ["Plane-wave PAW DFT on slabs in the DFT code, with no zero-point terms. A learned potential proposed the structures, r²SCAN+rVV10 converged them, and any other method is a single point on those. This sort of step missed our check against measurements. Against 3 measured activation energies of hydrides' and HCl's sticking on Si(001) and Ge(001), with zero-point terms added and the lowest of our mechanisms for each, r²SCAN+rVV10 was off by 0.33 eV on average (98% of their mean size), and too low in each. On the same structures the error was 0.26 eV (77%) in HSE06-D3(BJ), 0.21 eV (62%) in rev-vdW-DF2, 0.19 eV (57%) in RPBE. An apparent activation energy of sticking is only a rough measure of the saddle's energy from the gas. RPBE has no dispersion term, so can put a state that dispersion binds, as it does a large adsorbed molecule, far too high. The methods' agreement is therefore also counted without it."], "members": [{"member": "Ga(CH₃)₃(g) → Ga(CH₃)₂* + CH₃*", "note": "Its own record lists a doubt.", "r²SCAN+rVV10": -2.56, "HSE06-D3(BJ)": -2.68, "rev-vdW-DF2": -2.27, "RPBE": -1.26, "ωB97M-V": -2.63}, {"member": "NH₃(g) → NH₂* + H*", "r²SCAN+rVV10": -2.01, "HSE06-D3(BJ)": -2.04, "rev-vdW-DF2": -1.81, "RPBE": -1.43, "ωB97M-V": -2.06}], "agreement": {"margin": 0.03, "all methods but RPBE": {"on_each_member's_sign": {"agree": 2, "disagree": 0}, "on_each_pair's_order": {"agree": 1, "disagree": 0}}, "all methods": {"on_each_member's_sign": {"agree": 2, "disagree": 0}, "on_each_pair's_order": {"agree": 0, "disagree": 1}}, "HSE06-D3(BJ) against r²SCAN+rVV10": {"on_each_member's_sign": {"agree": 2, "disagree": 0}, "on_each_pair's_order": {"agree": 1, "disagree": 0}, "mean_difference": -0.075, "mean_absolute_difference_as_percent_of_the_mean_size": 3.3, "mean_absolute_difference_in_changes_between_members_as_percent_of_their_mean_size": 16.4}, "rev-vdW-DF2 against r²SCAN+rVV10": {"on_each_member's_sign": {"agree": 2, "disagree": 0}, "on_each_pair's_order": {"agree": 1, "disagree": 0}, "mean_difference": 0.245, "mean_absolute_difference_as_percent_of_the_mean_size": 10.7, "mean_absolute_difference_in_changes_between_members_as_percent_of_their_mean_size": 16.4}, "ωB97M-V against r²SCAN+rVV10": {"on_each_member's_sign": {"agree": 2, "disagree": 0}, "on_each_pair's_order": {"agree": 1, "disagree": 0}, "mean_difference": -0.06, "mean_absolute_difference_as_percent_of_the_mean_size": 2.6, "mean_absolute_difference_in_changes_between_members_as_percent_of_their_mean_size": 3.6}, "RPBE against r²SCAN+rVV10": {"on_each_member's_sign": {"agree": 2, "disagree": 0}, "on_each_pair's_order": {"agree": 0, "disagree": 1}, "mean_difference": 0.94, "mean_absolute_difference_as_percent_of_the_mean_size": 41.1, "mean_absolute_difference_in_changes_between_members_as_percent_of_their_mean_size": 130.9}}}]}